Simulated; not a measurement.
{"formula": "Cs8Au5H", "space_group": "I-4", "property": "relaxed structure and formation energy", "method": {"name": "r²SCAN", "program": "our DFT code", "known_error": "On alloys and other crystals with few anions or none in our tests, it missed measured formation enthalpies by 0.05 eV per atom and volumes by 1.5% on average. Its competing phases and elements may have used any of our builds. Put on one zero, their energies agreed within 0.13 meV per atom in nine of ten, but about one magnetic run in fifty ended in another state."}, "notes": ["A learned potential took the relaxation's first steps, and DFT finished it. No distortion of lower symmetry was looked for, except any that an order of spins or orbitals brings, so the crystal may be unstable against one.", "The values with spin–orbit coupling rest on a further run, with no atom moved. All the others leave it out. In our tests on six compounds, our DFT code and VASP differed by 0.01 eV per atom on average in the coupling's effect on the formation energy.", "The hull is built from a list of measured and predicted phases of these elements, in the same method. Most of those were relaxed by a learned potential and then loosely by DFT, which in a few left the potential's cell as it was.", "In our tests the cohesive energies of 22 transition metals missed by 0.4 eV per atom on average, and a compound carries its elements' errors in proportion.", "The states at the Fermi level are averaged over about 0.1 eV.", "A label such as Cs1 counts that element's sites, in the structure's order.", "The formation energy is relative to bcc Cs, fcc Au and H₂ molecules.", "Our list of phases has no other structure of this formula, so none was compared."], "structure": {"cell": {"a": 10.643, "c": 10.83}, "sites": [["Cs", "8g", 0.066, 0.1929, 0.2972], ["Cs", "8g", 0.0765, 0.3239, 0.9441], ["Au", "2a", 0, 0, 0], ["Au", "8g", 0.1247, 0.2509, 0.6213], ["H", "2c", 0, 0.5, 0.25]], "relaxed_in": "r²SCAN", "before_relaxation": {"source": "a calculated one from the Alexandria database", "space_group": "I-4", "cell": {"a": 10.793, "c": 11.043}, "sites": [["Cs", "8g", 0.062, 0.1977, 0.298], ["Cs", "8g", 0.0756, 0.3204, 0.938], ["Au", "2a", 0, 0, 0], ["Au", "8g", 0.1267, 0.2514, 0.6188], ["H", "2c", 0, 0.5, 0.25]]}}, "values": {"formation_energy_eV_per_atom": -0.271, "energy_above_hull_meV_per_atom": 35, "cohesive_energy_eV_per_atom": 2.05, "band_gap_eV": 0.0, "states_at_fermi_level_per_eV_per_atom": 0.95, "unenhanced_sommerfeld_coefficient_mJ_per_K2_per_mol_of_atoms": 2.24, "density_g_per_cm3": 5.55, "volume_Å3_per_atom": 43.81, "magnetic_order": "none", "formation_energy_with_spin_orbit_eV_per_atom": -0.238, "band_gap_with_spin_orbit_eV": 0.0, "states_at_fermi_level_with_spin_orbit_per_eV_per_atom": 0.92, "dimensions_of_bonding": 3, "is_polar": false, "nearest_neighbours_Å": {"Cs–H": 3.38, "Cs–Au": 3.56}, "neighbours": {"Cs1": "1 H at 3.38 Å, 5 Au at 3.56 to 4.01 Å and 2 Cs at 4.07 and 4.13 Å", "Cs2": "5 Au at 3.58 to 3.80 Å, 1 H at 3.89 Å and 3 Cs (1 at 4.07, 1 at 4.09 and 1 at 4.13 Å)", "Au1": "8 Cs (4 at 3.59 and 4 at 3.88 Å)", "Au2": "8 Cs at 3.56 to 4.01 Å", "H": "8 Cs (4 at 3.38 and 4 at 3.89 Å)"}, "lowest_mixture_of_other_formulas": [{"formula": "Cs5Au4", "space_group": "Pnma", "share_of_atoms": 0.804, "formation_energy_eV_per_atom": -0.335, "structure_is_by_analogy": true}, {"formula": "CsH", "space_group": "Fm-3m", "share_of_atoms": 0.143, "formation_energy_eV_per_atom": -0.26, "structure_is_from": "the Materials Project"}, {"formula": "Cs", "share_of_atoms": 0.054}], "energy_above_that_mixture_meV_per_atom": 35}, "notes_on_the_results": {"notes": ["The relaxed crystal is itself among the listed phases, one from Alexandria.", "No lower state came from starting with parallel spins.", "Its Fermi level lies about 0.2 eV above a gap of about 2.5 eV, with 2 electrons between them for every 14 atoms."]}, "run_times": {"relaxation_and_ground_state": ["The learned potential PET-MAD, first guess at the structure, which DFT may not use (14 atoms): 11 s on 4 vCPUs (Intel Xeon).", "Our DFT code, r²SCAN single point, 2 runs (14 atoms): 31 s (4×4×4 k-mesh, light settings) and 44 s (3×3×3 k-mesh, spin-polarised) on 4 vCPUs (Intel Xeon).", "Our DFT code, r²SCAN single point, 2 runs (14 atoms, 4×4×4 k-mesh, spin-polarised, light settings): 7 to 25 s each on 16 vCPUs.", "Our DFT code, r²SCAN relaxation, 2 runs (14 atoms): 15 s (4×4×4 k-mesh, 6 steps) and 32 s (192 k-points, 2 steps) on 16 vCPUs.", "Our DFT code, r²SCAN single point with band energies (14 atoms, 72 k-points, bands at 75 k-points): 46 s on 16 vCPUs (Intel Xeon).", "Our DFT code, r²SCAN single point with density of states (14 atoms, 32 k-points, 256-point k-mesh for the density of states): 9 s on 16 vCPUs (AMD EPYC).", "Our DFT code, r²SCAN+SOC single point with density of states (14 atoms, 32 k-points, 256-point k-mesh for the density of states): 92 s on 16 vCPUs (Intel Xeon).", "Together these used 66 vCPU-minutes."]}}